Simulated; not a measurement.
{"formula": "Rb3TlTe2", "space_group": "Ibam", "property": "electric field gradients and quadrupole couplings", "method": {"name": "r²SCAN+rVV10", "program": "dft", "known_error": "In our tests on 74 crystals, 83 quadrupole couplings of various elements lay typically 10% from the measured ones, and within 25% four times in five, though small ones can be far off."}, "notes": ["The gradients are for atoms at rest. Vzz is the tensor's principal value of largest size. A coupling is the size of eQVzz/h, for the isotope's tabulated quadrupole moment Q (Stone, IAEA, INDC(NDS)-0833, 2021). A site's number counts its element's sites in the structure's order.", "Spin–orbit coupling is left out, which can move the gradients at and beside Tl and Te. In our tests it moved some heavy elements' by next to nothing, and Bi's in Bi₂Se₃ by over half.", "We haven't compared a gradient at Tl with measurement, so the known error doesn't cover it.", "The remaining notes are on the crystal's structure and ground state.", "The gap in r²SCAN+rVV10 is typically 20 to 30% too narrow, by our tests."], "caution": "Some of these results are doubtful; see the notes after them.", "values": {"sites": {"Rb1": {"Vzz_1e21_V_per_m2": 4.19, "asymmetry": 0.65, "Vzz_axis": "along c (towards a neighbouring Rb)", "isotope": "87Rb", "quadrupole_coupling_size_MHz": 13.5, "highest_NQR_line_MHz": 7.22}, "Rb2": {"Vzz_1e21_V_per_m2": 2.71, "asymmetry": 0.12, "Vzz_axis": "at 23° to its shortest bond (to Te)", "isotope": "87Rb", "quadrupole_coupling_size_MHz": 8.75, "highest_NQR_line_MHz": 4.38}, "Tl": {"Vzz_1e21_V_per_m2": -5.91, "asymmetry": 0.04}, "Te": {"Vzz_1e21_V_per_m2": 11.3, "asymmetry": 0.81}}}, "structure": {"cell": {"a": 7.532, "b": 18.305, "c": 7.485}, "sites": [["Rb", "4a", 0, 0, 0.25], ["Rb", "8j", 0.24, 0.3224, 0], ["Tl", "4b", 0.5, 0, 0.25], ["Te", "8j", 0.2391, 0.6242, 0]], "relaxed_in": "r²SCAN+rVV10", "starting_structure": "a calculated one from the Alexandria database"}, "ground_state": {"method": "r²SCAN+rVV10", "program": "dft", "energy_above_hull_meV_per_atom": 38, "magnetic_order": "none"}, "notes_on_the_results": {"notes": ["Where the asymmetry is near 1, Vzz's sign and axis say little."]}, "run_times": {"this_property": ["r²SCAN+rVV10 single point with electric field gradients (12 atoms, 75 k-points): 51 s on 4 vCPUs (Intel Xeon)."]}}